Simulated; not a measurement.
{"formula": "Cs2PaI2Cl4", "space_group": "I4/mmm", "property": "orbital make-up of the electronic states", "method": {"name": "r²SCAN+rVV10, with Löwdin's projections of the states", "program": "our DFT code", "known_error": "In our tests on 61 crystals, our DFT code and VASP agreed within 0.05 eV on a centre and 1 point on a share nine times in ten, but another choice of orbitals often changes a share by 10 to 60% of itself, and typically moves a centre by 0.1 eV, or by 0.3 for an early metal's d and 0.7 for a metal's p."}, "notes": ["Our DFT code projects the states on free atoms' orbitals, made orthogonal by Löwdin's method, and our own script averages over energy, so counts and shares are approximate.", "A shell's centre is the mean energy of the middle 80% of its filled states, over all its element's atoms, and its marks are the means around their 10% and 90% points. Its count includes its share of the bonds, so a formally empty shell has one too.", "Energies are from the valence-band top, and states are counted down to −12 eV, or −17 for Cs 5p, Pa 6d, I 5p and Cl 3p. A shell may have gaps between its marks, so its centre is a mean and needn't be a level. Weight in a distant band can pull a mark far out, and the centre too.", "In reality the 5f states of Pa are much changed by spin–orbit coupling and by correlation, which are left out, so their figures are only a rough guide.", "The shares of the highest filled and the lowest empty state are means over any states that are degenerate with them. Those within 0.3 eV can differ, since a flatter band nearby can outweigh that state.", "The rest of the states lies in shells that aren't named, such as most elements' outer s, or in no orbital, as between the atoms. Most metals' empty p shells aren't projected on, so their neighbours' counts and shares take in part of that weight.", "The empty d shell of Cs isn't projected on, so the other atoms' shares take in part of that weight.", "The d shell of Pa is wide enough to take in part of the neighbours' states, so its weight in the filled states can be too high.", "These states are calculated without spin–orbit coupling, which would split Cs 5p and I 5p.", "The remaining notes are on the crystal's structure and ground state.", "Few compounds of Pa have been made, so a missing competing phase is likelier than usual.", "A partly filled 5f shell has several states in r²SCAN, and a calculation can end in one that is up to 0.1 eV per atom above the lowest, with another gap and another ranking of the magnetic orders.", "r²SCAN puts the filled 5f levels of protactinium too high and the empty ones too low, so the real gap may be much wider than r²SCAN's, as it was by 1.5 to 2 eV in our tests of three dioxides.", "With spin–orbit coupling a gap in r²SCAN+rVV10 is usually too narrow, so it needn't be nearer the real one than the gap without.", "r²SCAN+rVV10 can choose the wrong magnetic order, or give one to a crystal that really has none."], "caution": "The crystal's structure or ground state is in some doubt; see the notes after the results.", "structure": {"cell": {"a": 7.899, "c": 10.928}, "sites": [["Cs", "4d", 0, 0.5, 0.25], ["Pa", "2a", 0, 0, 0], ["I", "4e", 0, 0, 0.2782], ["Cl", "8h", 0.2354, 0.2354, 0]], "relaxed_in": "r²SCAN+rVV10", "starting_structure": "a calculated one from the Alexandria database"}, "values": {"filled_shells": {"Cs 5p": {"electrons_per_atom": 6.0, "centre_eV": -9.01, "lower_mark_eV": -9.1, "upper_mark_eV": -9.0}, "Pa 6d": {"electrons_per_atom": 2.3, "centre_eV": null, "lower_mark_eV": null, "upper_mark_eV": -3.3}, "Pa 5f": {"electrons_per_atom": 1.9, "centre_eV": -1.44, "lower_mark_eV": -4.0, "upper_mark_eV": 0.0}, "I 5p": {"electrons_per_atom": 5.3, "centre_eV": -2.75, "lower_mark_eV": -4.1, "upper_mark_eV": -2.3}, "Cl 3p": {"electrons_per_atom": 5.4, "centre_eV": -4.16, "lower_mark_eV": -5.1, "upper_mark_eV": -3.3}}, "shares_within_0.3_eV_of_the_valence_band_top_percent": {"Pa 5f": 100}, "shares_within_0.3_eV_of_the_conduction_band_bottom_percent": {"Pa 5f": 85, "Cl 3p": 7, "I 5p": 4, "the rest": 3}, "shares_of_the_highest_filled_state_percent": {"Pa 5f": 100}, "shares_of_the_lowest_empty_state_percent": {"Pa 5f": 89, "I 5p": 4, "Cl 3p": 4, "the rest": 3}, "other_spins_edge_below_the_valence_band_top_eV": 2.13, "other_spins_edge_above_the_conduction_band_bottom_eV": 0.47, "top_and_bottom_have_opposite_spins": false}, "ground_state": {"method": "r²SCAN+rVV10", "program": "our DFT code", "energy_above_hull_meV_per_atom": 19, "magnetic_order": "ferromagnetic", "kind_of_order_is_decided_in_this_method": false}, "notes_on_the_results": {"notes": ["Part of Pa 6d lies far down, among the s bands, which pull its lower mark down to −16.1 eV, and can pull its centre too, which comes out at −6.22 eV, so neither is given as a value.", "The highest energy at which Cs 5p holds most of the states is −8.92 eV, and the next band begins 3.50 eV above that.", "The remaining notes are on the crystal's structure and ground state.", "The ground state's moments on protactinium are the spins alone, without the orbital moments that spin–orbit coupling brings. The real moments on protactinium, and their order, may be quite different, or they may vanish.", "The magnetic order is undecided, since the lowest states are too close to rank with confidence. The spins lie 7.8 Å or more apart and hardly couple, so they would be paramagnetic at all but the lowest temperatures."]}, "run_times": {"this_property": ["Our DFT code, r²SCAN+rVV10 single point with density of states (9 atoms, 5×5×5 k-mesh, 10×10×10 k-mesh for the density of states, spin-polarised): 47 s on 16 vCPUs (Intel Xeon)."]}}